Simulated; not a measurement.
{"formula": "GdMgNi4", "space_group": "F-43m", "property": "orbital make-up of the electronic states", "method": {"name": "r²SCAN, with Löwdin's projections of the states", "program": "our DFT code", "known_error": "In our tests on 61 crystals, our DFT code and VASP agreed within 0.05 eV on a centre and 1 point on a share nine times in ten, but another choice of orbitals often changes a share by 10 to 60% of itself, and typically moves a centre by 0.1 eV, or by 0.3 for an early metal's d and 0.7 for a metal's p."}, "notes": ["Our DFT code projects the states on free atoms' orbitals, made orthogonal by Löwdin's method, and our own script averages over energy, so counts and shares are approximate.", "A shell's centre is the mean energy of the middle 80% of its filled states, over all its element's atoms, and its marks are the means around their 10% and 90% points. Its count includes its share of the bonds, so a formally empty shell has one too.", "r²SCAN puts Gd's filled 4f states about 3 eV too high, and its empty ones too low.", "Energies are from the Fermi level, and states are counted down to −12 eV, or −17 for Gd 5d. A shell may have gaps between its marks, so its centre is a mean and needn't be a level. Weight in a distant band can pull a mark far out, and the centre too.", "Densities of states are of both spins, and are converged to about 5%, except beside narrow peaks and in dips. Those at the Fermi level are averaged over about 0.1 eV, so beside a steep edge they take in its tail.", "The rest of the states lies in shells that aren't named, such as most elements' outer s, or in no orbital, as between the atoms. Most metals' empty p shells aren't projected on, so their neighbours' counts and shares take in part of that weight.", "The d shell of Gd is wide enough to take in part of the neighbours' states, so its weight in the filled states and at the Fermi level can be too high.", "These states are calculated without spin–orbit coupling, which would split Gd 4f.", "The remaining notes are on the crystal's structure and ground state.", "r²SCAN can choose the wrong magnetic order in a metal."], "structure": {"cell": {"a": 6.965}, "sites": [["Gd", "4a", 0, 0, 0], ["Mg", "4c", 0.25, 0.25, 0.25], ["Ni", "16e", 0.6235, 0.6235, 0.6235]], "relaxed_in": "r²SCAN", "starting_structure": "a calculated one from the Materials Project"}, "values": {"filled_shells": {"Gd 5d": {"electrons_per_atom": 2.9, "centre_eV": -2.63, "lower_mark_eV": -4.6, "upper_mark_eV": -0.7}, "Gd 4f": {"electrons_per_atom": 7.1, "centre_eV": -4.55, "lower_mark_eV": -4.6, "upper_mark_eV": -4.5}, "Ni 3d": {"electrons_per_atom": 8.9, "centre_eV": -1.8, "lower_mark_eV": -3.2, "upper_mark_eV": -0.6}}, "states_at_the_fermi_level_per_eV_per_atom": 0.51, "mean_states_per_eV_per_atom_in_ranges_from_the_fermi_level": {"−1.5 to 0 eV": 1.79, "−0.3 to 0 eV": 0.96, "0 to 0.3 eV": 0.47, "0 to 1.5 eV": 0.52}, "shares_at_the_fermi_level_percent": {"Ni 3d": 75, "Gd 5d": 7, "Gd 4f": 1, "the rest": 17}, "states_at_the_fermi_level_per_eV_per_atom_of_its_element": {"Gd 5d": 0.21, "Gd 4f": 0.019, "Ni 3d": 0.58}}, "ground_state": {"method": "r²SCAN", "program": "our DFT code", "energy_above_hull_meV_per_atom": 0, "magnetic_order": "ferrimagnetic"}, "notes_on_the_results": {"notes": ["Within 1.5 eV of the Fermi level the density of states, per eV and atom and averaged over about 0.1 eV, is highest (2.69) at −1.10 eV. It stays above half of that from −2.88 to −0.68 eV, which reaches beyond those 1.5 eV. Within 1.5 eV of the Fermi level it is lowest (0.41) at +1.10 eV."]}, "run_times": {"this_property": ["Our DFT code, r²SCAN single point with density of states (6 atoms, 9×9×9 k-mesh, 16×16×16 k-mesh for the density of states, spin-polarised): 82 s on 4 vCPUs (AMD EPYC)."]}}